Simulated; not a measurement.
{"formula": "La8RuAg2N", "space_group": "P-1", "property": "orbital make-up of the electronic states", "method": {"name": "r²SCAN, with Löwdin's projections of the states", "program": "our DFT code", "known_error": "In our tests on 61 crystals, our DFT code and VASP agreed within 0.05 eV on a centre and 1 point on a share nine times in ten, but another choice of orbitals often changes a share by 10 to 60% of itself, and typically moves a centre by 0.1 eV, or by 0.3 for an early metal's d and 0.7 for a metal's p."}, "notes": ["Our DFT code projects the states on free atoms' orbitals, made orthogonal by Löwdin's method, and our own script averages over energy, so counts and shares are approximate.", "A shell's centre is the mean energy of the middle 80% of its filled states, over all its element's atoms, and its marks are the means around their 10% and 90% points. Its count includes its share of the bonds, so a formally empty shell has one too.", "What a shell has below the lowest energy that is counted, as in the 2s bands of N, O and F, is left out, so its count can be short.", "Energies are from the Fermi level, and states are counted down to −12 eV. A shell may have gaps between its marks, so its centre is a mean and needn't be a level. Weight in a distant band can pull a mark far out, and the centre too.", "Densities of states are of both spins, and are converged to about 5%, except beside narrow peaks and in dips. Those at the Fermi level are averaged over about 0.1 eV, so beside a steep edge they take in its tail.", "The rest of the states lies in shells that aren't named, such as most elements' outer s, or in no orbital, as between the atoms. Most metals' empty p shells aren't projected on, so their neighbours' counts and shares take in part of that weight.", "The d shell of La is wide enough to take in part of the neighbours' states, so its weight in the filled states and at the Fermi level can be too high.", "The f shell of La is empty in the free atom, so its count is mixed in from other states, and its weight in the filled states and at the Fermi level depends much on the projection."], "values": {"filled_shells": {"La 5d": {"electrons_per_atom": 2.1, "centre_eV": -1.34, "lower_mark_eV": -3.5, "upper_mark_eV": -0.2}, "La 4f": {"electrons_per_atom": 0.1, "centre_eV": -1.51, "lower_mark_eV": -3.6, "upper_mark_eV": -0.2}, "Ru 4d": {"electrons_per_atom": 7.3, "centre_eV": -2.12, "lower_mark_eV": -2.7, "upper_mark_eV": -1.3}, "Ag 4d": {"electrons_per_atom": 9.7, "centre_eV": -5.21, "lower_mark_eV": -5.6, "upper_mark_eV": -4.9}, "N 2p": {"electrons_per_atom": 3.9, "centre_eV": -3.23, "lower_mark_eV": -3.6, "upper_mark_eV": -2.2}}, "states_at_the_fermi_level_per_eV_per_atom": 0.94, "mean_states_per_eV_per_atom_in_ranges_from_the_fermi_level": {"−1.5 to 0 eV": 0.83, "−0.3 to 0 eV": 0.91, "0 to 0.3 eV": 0.9, "0 to 1.5 eV": 1.19}, "shares_at_the_fermi_level_percent": {"La 5d": 72, "La 4f": 7, "Ru 4d": 3, "N 2p": 1, "Ag 4d": 1, "the rest": 16}, "states_at_the_fermi_level_per_eV_per_atom_of_its_element": {"La 5d": 1.02, "La 4f": 0.098, "Ru 4d": 0.32, "Ag 4d": 0.044, "N 2p": 0.11}}, "structure": {"cell": {"a": 6.677, "b": 7.147, "c": 7.75, "alpha": 94.42, "beta": 101.37, "gamma": 93.02}, "sites": [["La", "2i", 0.1536, 0.709, 0.4159], ["La", "2i", 0.2204, 0.6073, 0.9642], ["La", "2i", 0.2253, 0.1861, 0.2955], ["La", "2i", 0.2786, 0.0604, 0.7798], ["Ru", "1a", 0, 0, 0], ["Ag", "2i", 0.4248, 0.454, 0.6627], ["N", "1b", 0, 0, 0.5]], "relaxed_in": "r²SCAN", "starting_structure": "a calculated one from the Alexandria database"}, "ground_state": {"method": "r²SCAN", "program": "our DFT code", "energy_above_hull_meV_per_atom": 69, "magnetic_order": "none", "kind_of_order_is_decided_in_this_method": false}, "notes_on_the_results": {"notes": ["Within 1.5 eV of the Fermi level the density of states, per eV and atom and averaged over about 0.1 eV, is highest (1.66) at the upper end of that range. Within 1.5 eV of the Fermi level it is lowest (0.27) at −1.45 eV."]}, "run_times": {"this_property": ["Our DFT code, r²SCAN single point with density of states (12 atoms, 150 k-points, 900-point k-mesh for the density of states): 2.1 min on 16 vCPUs (AMD EPYC)."]}}